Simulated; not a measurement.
{"formula": "Ba2SrO3", "space_group": "Immm", "property": "point defect", "of": {"defect": "Ba vacancy"}, "method": {"name": "r²SCAN supercell at one k-point, searched from several starting structures in PBEsol, corrected for its size, and set against HSE06's band edges", "program": "VASP 6.6.1, with our DFT code for the band edges and the permittivity, and pydefect 0.10.1 for the correction", "known_error": "This sort of defect wasn't checked systematically, but donors' levels deeper than 0.1 eV were 0.4 eV from measured ones on average, and anion vacancies' 0.6 eV, and localised holes were up to 0.8 eV too deep; formation energies were 0.5 eV off for Schottky and Frenkel pairs, nearly all in halides, and a like calculation of neutral oxygen vacancies was 0.8 eV off."}, "notes": ["Charges from +2 to −2 were calculated, in a supercell of 54 atoms whose images lie 11.4 Å apart. There, at one mean-value k-point, away from Γ, VASP relaxed 15 defect structures with PBEsol, and then, with r²SCAN, the best at each charge that the defect held. A relaxation stops, often at its first step in the second functional, once it is predicted to gain under 4 meV more in the first or 8 meV in the second, and that gain is counted. One that runs out of steps may have up to 50 meV left. The size correction (after Kumagai and Oba) uses a static permittivity of 35 to 44 by axis.", "At a charge of 0 or above, the vacancy's holes can bond the anions around it in many ways. So further starting structures brought those anions together, or moved one towards the empty site. The most promising new structures, if any, were also relaxed in r²SCAN, and count where it finds them clearly lower. A still lower one isn't ruled out.", "The remaining notes are on the crystal's structure and ground state.", "The gap in r²SCAN is typically 20 to 30% too narrow, by our tests."], "caution": "Some of these results are doubtful; see the notes after them.", "structure": {"cell": {"a": 3.813, "b": 5.417, "c": 11.556}, "sites": [["Ba", "4i", 0, 0, 0.3346], ["Sr", "2a", 0, 0, 0], ["O", "2d", 0.5, 0, 0.5], ["O", "4j", 0.5, 0, 0.154]], "relaxed_in": "r²SCAN", "starting_structure": "a calculated one from the Alexandria database"}, "values": {"host_band_gap_eV": 3.54, "stable_charges": [0, -1, -2], "transition_levels": [{"charges": "0/-1", "above_valence_band_eV": null, "below_conduction_band_eV": null}, {"charges": "-1/-2", "above_valence_band_eV": 0.7, "below_conduction_band_eV": 2.85, "kind": "hole localised at the defect"}], "formation_energy_with_fermi_level_at_valence_band_top_eV": {"0": 3.1, "-1": 3.3, "-2": 4.0}, "formation_energy_with_fermi_level_in_mid_gap_eV": 0.45, "growth_for_these_energies": {"favours_the_defect": "most", "chemical_potentials_from_elements_at_0_K_eV": {"Ba": -4.42}, "in_equilibrium_with": ["the phases into which the crystal would decompose, in its place", "O₂ gas at 1000 K and 1 bar", "solid BaO from the Materials Project"]}, "opposite_growth": {"chemical_potentials_from_elements_at_0_K_eV": {"Ba": -0.06}, "in_equilibrium_with": ["the phases into which the crystal would decompose, in its place", "solid BaO from the Materials Project", "solid Ba₂O from our own calculations"], "adds_to_formation_energy_eV": 4.36}, "unpaired_electrons": {"0": 0, "-1": 1, "-2": 0}, "capture_of_a_carrier": {"charge_before": -1, "captures": "electron", "zero_phonon_line_eV": 2.85, "relaxation_energy_eV": 0.85, "mean_phonon_energy_meV": 33, "huang_rhys_factor": 25.9, "classical_barrier_to_nonradiative_capture_eV": 1.16, "emission_peak_if_radiative_eV": 1.99, "emission_width_at_300_K_eV": 0.53}}, "ground_state": {"method": "r²SCAN", "program": "our DFT code", "energy_above_hull_meV_per_atom": 21, "magnetic_order": "none"}, "notes_on_the_results": {"notes": ["Aligned by the mean electrostatic potential, HSE06's valence-band top lies 0.74 eV below r²SCAN's, and its conduction-band bottom 0.31 eV above r²SCAN's, whose gap is 2.50 eV with the supercell's settings. Unless it is said below, a deep level stays put while those edges move, so its depth changes by that edge's shift.", "The level (0/−1) isn't settled, since if the localised hole comes out too deep, it comes out too near the valence band. The crossing (0/−2) doesn't depend on that, and lies 0.45 eV above the valence-band top. At the level (−1/−2) the hole is localised on a single O (one with 3 Ba and 2 Sr neighbours). Its energy is taken from the orbital that it empties, in the distorted cell with that orbital filled, since r²SCAN would spread it out, and moves with the valence-band top from r²SCAN to HSE06.", "At a charge of −2, its 6 nearest O (at first 2.70 to 2.83 Å away) move about 0.2 Å outwards. At a charge of 0, one O atom nearby moves 2.5 Å, and then has 1 O at 1.50 Å. At a charge of −1 the defect has the localised hole. 73% of its orbital is on one O, with 11% on another O and 8% on one Ba, up to 5.1 Å away. The first O's 3 bonds to Ba, of 2.53 to 2.61 Å, change by between −0.01 and +0.16 Å, and its 2 bonds to Sr, of 2.70 Å, lengthen by 0.10 Å.", "These energies put the crystal 21 meV per atom above its competing phases of other formulas, which is within the functional's error, so it is taken as level with them, which narrows the chemical potentials' range or fixes them.", "At a charge of −1 the defect can capture an electron from the conduction-band bottom, which frees 2.85 eV. The atoms then move, by 3.3 amu^½ Å in mass-weighted distance, and give 0.85 eV to phonons, so the emission peaks at 1.99 eV. Of that relaxation, 0.41 eV is the correction for the cell's size, mostly for the ions' polarisation beyond it. The motion and its forces are only those within the cell. By the forces that set off that motion, the phonons' mean energy is 33 meV, and so the Huang–Rhys factor is 26. That makes the band 0.39 eV wide at half its height in the cold, and 0.53 eV at 300 K. The two states' parabolas cross 1.2 eV up, which is the classical barrier to capture without light. Any error in HSE06's gap passes into these energies. Stiff modes rule the phonons' mean energy, so the Huang–Rhys factor is a lower bound. In our tests in GaN, this method's emission peaks were 0.15 to 0.9 eV too low.", "These numbers aren't settled, and are only for information. Counted from the valence-band top, the runs put the level (0/−1) at 0.20 eV.", "O₂ is taken as no richer than at 1000 K and 1 bar, and all else is at 0 K. With the Fermi level less than 1.54 eV below the conduction-band bottom its energy is below zero, so it would form until it had pushed the Fermi level back.", "The charge −1 is stable by only 0.25 eV, which is within this method's error, so it may not be stable at all. Only the nearest neighbours are listed, so longer bonds may be left out. HSE06 often makes so wide a gap too narrow, by a few tenths of an eV or, in the widest, by over 2 eV, so levels may lie further from one edge or both than is given, and one just inside the true gap may be missed. The edges' error also passes into the formation energies of charged states, and of those with a shallow or localised carrier.", "Another form of this crystal is 2 meV per atom lower, so this one may be unstable to a distortion that this supercell can't hold."]}, "run_times": {"this_property": ["Our DFT code, r²SCAN single point (6 atoms, 72 k-points): 7 s on 4 vCPUs (AMD EPYC).", "Our DFT code, HSE06 single point (6 atoms, 72 k-points): 13 s on 16 vCPUs (AMD EPYC).", "Our DFT code, r²SCAN single point with band energies (6 atoms, 144 k-points, bands at 4 k-points): 7 s on 4 vCPUs (AMD EPYC).", "Our DFT code, r²SCAN DFPT Γ-point phonons, permittivity and Born charges with their ground state (6 atoms, 128 k-points, further k-points of its own for the field's response): 13 s on 16 vCPUs (AMD EPYC).", "pydefect, finite-size charge corrections, 17 runs: 2 to 3 s each on 4 vCPUs, summing to 43 s.", "Its runs, timed or not, include those on the perfect crystal, and any on an element, but not those behind its hull of competing phases."]}}